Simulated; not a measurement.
{"formula": "HoFeTeO6", "space_group": "P-31c", "property": "band gap", "method": {"name": "HSE06, without phonons or spin–orbit coupling, but for the values that name the coupling", "program": "our DFT code", "known_error": "In our tests on 44 magnetic insulators of 3d metals, HSE06 missed the measured gap, mostly an edge of absorption, by 0.7 eV on average, and was usually too wide."}, "notes": ["Whether the gap is direct is judged in the zone of the magnetic cell, which is twice as large as the crystal's primitive cell and folds its bands.", "Real 4f levels can lie within the gap, and absorb light below it.", "Excitations within a partly filled d shell can absorb light far below this gap.", "That is with the moments along c, and is only an estimate, since a magnet's band edges may be other states in the two methods.", "The remaining notes are on the crystal's structure and ground state.", "Ho is calculated as trivalent, with its 4f electrons held in the core, so their moment and levels are left out. Its PAW file is pslibrary's, regenerated with an added f projector that was set by agreement with VASP.", "The ground state's values with spin–orbit coupling are our DFT code's without it, plus the changes that VASP finds in r²SCAN+U, since our DFT code can't add it with our PAW files that hold 4f electrons in the core.", "r²SCAN+U can choose the wrong magnetic order, or give one to a crystal that really has none."], "structure": {"cell": {"a": 5.156, "c": 9.635}, "sites": [["Ho", "2b", 0, 0, 0], ["Fe", "2c", "1/3", "2/3", 0.25], ["Te", "2d", "2/3", "1/3", 0.25], ["O", "12i", 0.0147, 0.3665, 0.6386]], "relaxed_in": "r²SCAN+U (U = 2.5 eV on Fe)", "starting_structure": "a guess, made by putting other elements into another crystal's structure, and relaxing or resizing it with learned potentials"}, "values": {"band_gap_eV": 3.88, "gap_type": "indirect", "least_direct_gap_eV": 3.92, "band_gap_with_spin_orbit_eV": 3.88, "sizes_of_the_largest_moments_within_atomic_spheres_μB": {"Fe": 4.06}}, "ground_state": {"method": "r²SCAN+U", "program": "our DFT code", "energy_above_hull_meV_per_atom": 3, "band_gap_eV": 2.81, "band_gap_with_spin_orbit_eV": 2.81, "magnetic_order_without_4f_moments": "antiferromagnetic"}, "notes_on_the_results": {"notes": ["Spin–orbit coupling doesn't change the gap in VASP's r²SCAN+U on this structure, and so is taken not to change HSE06's."]}, "run_times": {"this_property": ["Our DFT code, HSE06 single point with band energies (36 atoms, 16 k-points, bands at 8 k-points, spin-polarised): 13 min on 16 vCPUs (Intel Xeon)."]}}